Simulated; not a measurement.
{"formula": "Rb2HgS2", "space_group": "Pbcm", "property": "relaxed structure and formation energy", "method": {"name": "r²SCAN+rVV10", "program": "dft"}, "notes": ["A learned potential took the relaxation's first steps, and DFT finished it. No distortion of lower symmetry was looked for, except any that an order of spins or orbitals brings, so the crystal may be unstable against one.", "The values with spin–orbit coupling rest on a further run, with no atom moved. All the others leave it out.", "The hull is built from a list of measured and predicted phases of these elements, in the same method. Most of those were relaxed by a learned potential and then loosely by DFT, which in a few left the potential's cell as it was.", "A label such as Rb1 counts that element's sites, in the structure's order.", "The gap in r²SCAN+rVV10 is typically 20 to 30% too narrow, by our tests."], "structure": {"cell": {"a": 11.35, "b": 8.196, "c": 7.144}, "sites": [["Rb", "4c", 0.1036, 0.25, 0], ["Rb", "4d", 0.3876, 0.0465, 0.25], ["Hg", "4d", 0.2152, 0.6636, 0.25], ["S", "4d", 0.1122, 0.9084, 0.25], ["S", "4d", 0.3331, 0.4315, 0.25]], "relaxed_in": "r²SCAN+rVV10", "before_relaxation": {"source": "a guess, made by putting other elements into another crystal's structure, and relaxing or resizing it with learned potentials", "space_group": "Pbcm", "cell": {"a": 11.264, "b": 8.25, "c": 7.437}, "sites": [["Rb", "4c", 0.1014, 0.25, 0], ["Rb", "4d", 0.3894, 0.0515, 0.25], ["Hg", "4d", 0.2163, 0.6656, 0.25], ["S", "4d", 0.1136, 0.9096, 0.25], ["S", "4d", 0.3314, 0.4321, 0.25]]}}, "values": {"formation_energy_eV_per_atom": -0.996, "energy_above_hull_meV_per_atom": 15, "cohesive_energy_eV_per_atom": 2.71, "band_gap_eV": 2.46, "gap_is_direct": true, "least_direct_gap_eV": 2.46, "density_g_per_cm3": 4.35, "volume_Å3_per_atom": 33.23, "magnetic_order": "none", "formation_energy_with_spin_orbit_eV_per_atom": -1.004, "band_gap_with_spin_orbit_eV": 2.47, "least_direct_gap_with_spin_orbit_eV": 2.47, "dimensions_of_bonding": 3, "is_polar": false, "nearest_neighbours_Å": {"Hg–S": 2.32, "Rb–S": 3.22}, "neighbours": {"Rb1": "6 S (2 at 3.30, 2 at 3.32 and 2 at 3.49 Å) [RbS₆ octahedron, angles 83 to 96°]", "Rb2": "5 S at 3.22 to 3.63 Å", "Hg": "2 S at 2.32 and 2.33 Å (175° apart)", "S1": "1 Hg at 2.32 Å and 5 Rb (2 at 3.30 and 3 at 3.32 Å)", "S2": "1 Hg at 2.33 Å and 6 Rb at 3.22 to 3.63 Å"}, "shortest_distances_of_other_pairs_Å": {"Rb–Rb": 3.57, "Rb–Hg": 3.7, "Hg–Hg": 3.84}, "lowest_mixture_of_other_formulas": [{"formula": "Rb6HgS4", "space_group": "P6_3mc", "share_of_atoms": 0.55, "formation_energy_eV_per_atom": -1.155, "structure_is_from": "the Materials Project"}, {"formula": "Rb2Hg3S4", "space_group": "Ibam", "share_of_atoms": 0.45, "formation_energy_eV_per_atom": -0.713, "structure_is_by_analogy": true}], "energy_above_that_mixture_meV_per_atom": -40}, "notes_on_the_results": {"notes": ["The formation energy is relative to bcc Rb, solid Hg and orthorhombic S₈.", "The crystal lies 15 meV per atom above another structure of this formula, one from our own calculations in space group Pbam. That structure has a formation energy of −1.011 eV per atom and 31.9 Å³ per atom, and is listed with 10 atoms in its primitive cell. On its own mesh of k-points, that structure's gap is 2.5 eV in r²SCAN+rVV10.", "The relaxed crystal is itself among the listed phases, one built by analogy with a form of K₂HgS₂.", "No moments survive from a start with parallel spins.", "The band gap is direct, at Γ."], "on_the_method": {"known_error": "On compounds with a large volume per atom in our tests, it missed measured formation enthalpies by 0.06 eV per atom and volumes by 1.7% on average. Its competing phases and elements may have used any of our builds. Put on one zero, their energies agreed within 0.13 meV per atom in nine of ten, but about one magnetic run in fifty ended in another state."}}, "run_times": {"relaxation_and_ground_state": ["The learned potential PET-MAD, first guess at the structure, which DFT may not use (20 atoms): 12 s on 4 vCPUs (Intel Xeon).", "r²SCAN+rVV10 single point, 2 runs (20 atoms): 10 s (72 k-points) and 16 s (18 k-points, spin-polarised) on 16 vCPUs (Intel Xeon).", "r²SCAN+rVV10 single point (20 atoms, 12 k-points): 12 s on 4 vCPUs (Intel Xeon).", "r²SCAN+rVV10 relaxation (20 atoms, 18 k-points, 5 steps): 11 s on 16 vCPUs (Intel Xeon).", "r²SCAN+rVV10 single point with band energies (20 atoms, 18 k-points, bands at 60 k-points): 15 s on 16 vCPUs (Intel Xeon).", "r²SCAN+rVV10 single point with band energies (20 atoms, 18 k-points, bands at 5 k-points): 15 s on 4 vCPUs (Intel Xeon).", "r²SCAN+rVV10+SOC single point with band energies (20 atoms, 12 k-points, bands at 12 k-points): 27 s on 16 vCPUs (Intel Xeon).", "Together these used 24 vCPU-minutes."]}}